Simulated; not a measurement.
{"fragment": "SiH3Cl", "formula": "SiH3Cl", "covered_by": "acac*, 4 in the cell, or 2.6 a nm²", "abbreviations": {"acac": "acetylacetonate, C5H7O2"}, "face": "CoSi(100)", "about": "Part of a network of reactions for the thermal atomic layer deposition of CoSi on itself. The slab was cut from the crystal at rev-vdW-DF2's lattice (a = 4.419 Å), and is 7.5 Å thick, with its lowest 50% of atoms held and Co and Si outermost. In rev-vdW-DF2 it had the lowest surface energy, by only 1 to 3%, of 29 endings of 6 low-index faces that aren't polar, each in its smallest cell, at chemical potentials midway between those of the film's equilibria with its two neighbouring solids. In rev-vdW-DF2's tests of this slab with Cl, CO and an adatom, a finer k-mesh than the energies' moved an energy of adsorption by up to 0.008 eV (0.5%), a wider cell (where the site was the same) by 0.005 eV (0.3%), and more held layers by 0.01 eV (0.7%), where the percentages are of those energies' mean size. The clean slab has no moment in rev-vdW-DF2, but r²SCAN+rVV10 has a magnetic state that is 20 meV an atom lower, which isn't used.", "method": "Plane-wave PAW DFT in our DFT code. rev-vdW-DF2 made the structures and vibrations, from starts that learned potentials proposed, and r²SCAN+rVV10, optB88-vdW and RPBE are single points on those structures. optB88-vdW is close kin to rev-vdW-DF2, so their agreement shows little. RPBE has no dispersion, so it binds large fragments too weakly, to the slab and to each other. A star marks what is adsorbed. Energies are electronic, with no zero-point energy unless they say so. PET-MAD ran with D3 dispersion. The slab is Co64Si64, with its lowest 64 atoms held, in a cell of 1.56 nm² by 27.5 Å, with a dipole correction. Its k-mesh is 2×2 shifted for structures and 2×2 shifted for energies, which are extrapolated from a Gaussian smearing of 0.2 eV. Each energy had a search for lower electronic states. rev-vdW-DF2's also tested for a magnet, and the other methods have spin only where it found one. In a bond or a structure the slab's atoms are marked (s) and the layer's (l), and z is from the slab's highest atom under the layer alone. Atoms count as bonded within 1.22 times the sum of their covalent radii plus 0.1 Å, and hollows of different stacking aren't told apart. Wavenumbers are with the slab held still, so by the reduced mass the stretch of a bond to one of its atoms is too low, by up to about half where that atom is much the lighter. The layer is held still too, so the stretch of a heavy atom's bond to one of its light atoms can be several times too low. The layer's copies are spectators, and whatever the equation names is added to them. Every structure has that same count, which stay whole on the slab but are arranged anew, and its energy is taken against the layer alone, as its own search arranged it, which needn't be the lowest way. What is added can squeeze the spectators into the rest of a small cell, which can cost more than on a wide face at this coverage. Only a metal atom that is added, bare or in a complex, may bond to spectators, and not if one of its ligands is their like. Any other bond to one counts as another species, and so as another step. Whether such a layer would form, or last at a process's temperature, isn't tested here.", "the_layer_alone_in_rev-vdW-DF2": {"copies_by_their_bonds": {"C to 1 Co (×3); O to 1 Si (×2)": 1, "C to 1 Co (×2); O to 1 Si (×2)": 1, "C to 1 Co; C to 1 Co and 1 Si; O to 1 Si (×2)": 1, "O to 1 Co; O to 1 Si": 1}}, "known_errors": ["Against 9 binding energies of H, O and small molecules on Ru, Rh and Ir, derived from measurements, the mean absolute error was 0.33 eV (29% of the mean size) in rev-vdW-DF2, 0.49 (43%) in r²SCAN+rVV10, 0.33 (29%) in optB88-vdW and 0.29 (25%) in RPBE. In rev-vdW-DF2, all of them were too strong. RPBE's error is mostly that of NH₃ and two alkanes, which it binds too weakly or not at all. In rev-vdW-DF2, 7 differences between them of over 0.2 eV (0.61 on average) were 25% off, and 100% had the right sign. So rev-vdW-DF2 missed our pass mark (0.2 eV and 25%, with differences under 50% off and 85% right in sign). Trends between faces are barely tested. No measured case had a halogen, a precursor or a large ligand, or was on Mo or a compound.", "That check is of clean faces. Among spectators only two values were checked, water's binding among O on Ru and CO's barrier to burning among O on Rh (with 0.44 of a layer, against the measured 0.5), and the mean absolute error was 0.18 eV (20% of the mean size) in rev-vdW-DF2, 0.33 (37%) in r²SCAN+rVV10, 0.18 (21%) in optB88-vdW and 0.27 (30%) in RPBE. These are too few for a pass.", "A lower arrangement may exist. A fragment that is no step's reactant has seldom had such a start.", "Of 161 random states and tops on covered faces, a search twice as long from another seed found one lower by over 0.1 eV for 29 (18%), by 1.12 eV at most, and only a higher one for 25. It found one for 1 of the 2 that had none.", "In 14 random cases with no spin in the narrower cells, VASP's r²SCAN+rVV10 gave the saddles' heights over their two ends within 0.008 eV of this program's on average (1.0% of their mean size), and 0.04 eV at worst."], "search": "The learned potential PET-MAD relaxed 56 starts, and then 32 changes to the lowest. The starts brought the free molecule down onto the layer or into a hole in it, or took its poses from the clean face, so a lower form may lie behind a barrier. Some were set aside, as it broke up (3 starts); it bonded to a spectator (1 start). Another learned potential relaxed the lowest again. DFT relaxed 5 of the proposed structures.", "reaction": "SiH3Cl(g) → SiH3Cl*", "its_energy_eV": {"covered": {"rev-vdW-DF2": -0.49, "r²SCAN+rVV10": -0.7, "optB88-vdW": -0.57, "RPBE": 0.33, "range": "1.03 eV, 197% of their mean size (0.21 eV without RPBE)", "signs": "differ, but only by RPBE's"}, "clean": {"rev-vdW-DF2": -1.57, "r²SCAN+rVV10": -1.78, "optB88-vdW": -1.49, "RPBE": -0.74}}, "rise_from_the_clean_face_eV": {"rev-vdW-DF2": 1.08, "r²SCAN+rVV10": 1.08, "optB88-vdW": 0.93, "RPBE": 1.07, "range": "0.15 eV, 14% of their mean size (0.15 eV without RPBE)", "signs": "agree"}, "entrance": "PET-MAD pressed the molecule through the layer onto the slab and lifted it off in several ways, and DFT relaxed only the highest point of the lowest one or two, with the height of its centre held and springs that keep its bonds from stretching far, which can raise it. A point whose layer then moved by over 0.8 Å is passed over, so the easiest way in may be lower. It lay 5.9 Å from the slab, and at -0.14 eV against the free molecule in rev-vdW-DF2. So no clear barrier over the gas was seen, but the potential may hide one further in. The layer moved by up to 0.7 Å in that relaxation, so a point further in may lie higher.", "in_rev-vdW-DF2": {"bonded": "Si to 1 Co and 1 Si; H to 1 Co; H to 1 Si", "bonded_on_the_clean_face": "Si to 1 Co; H to 1 Co; Cl to 1 Co", "bonds_to_the_slab_Å": {"Si1–Co(s)": [2.21], "Si1–Si(s)": [2.55], "H3–Co(s)": [1.53], "H4–Si(s)": [1.83]}, "own_bonds_Å": {"Si1–H2": 1.48, "Si1–H3": 1.8, "Si1–H4": 1.61, "Si1–Cl5": 2.1}, "bader_charge_e": -0.22, "bader_charges_e": {"Si1": 2.11, "H2": -0.61, "H3": -0.29, "H4": -0.67, "Cl5": -0.75}, "work_function_eV": {"the_layer_alone": 3.63, "with_it": 3.67}, "wavenumbers_cm-1": "54 85 136 215 270 438 485 508 715 767 811 1035 1535 1794 2227", "to_the_nearest_spectators_Å": ["H4–H(l) 2.40", "H4–H(l) 3.05", "Cl5–O(l) 3.09"], "structure_Å": "Si1 0.00 0.00 1.90; H2 -0.39 -1.14 2.77; H3 1.65 -0.30 1.25; H4 -1.48 0.58 1.64; Cl5 0.66 1.40 3.32; Si(s) -1.30 0.72 -0.18; Co(s) 0.91 -0.29 -0.09; H(l) -2.09 2.85 2.15; H(l) -4.39 0.15 2.43; O(l) 1.42 3.80 1.52"}, "notes": ["Some of the clean face's values are from a cell of another width."], "doubts": ["Some of these results are doubtful; see the notes after them."], "notes_on_the_results": {"doubts": ["On PET-MAD 18 of 40 starts of SiH3Cl* on the clean face broke up, so it may split as it lands. Its state is only the lowest that stayed whole."]}, "run_times": ["a search for a fragment's layers with the learned potential PET-MAD (268 atoms): 9,609 s on 16 vCPUs (AMD EPYC).", "anneals by molecular dynamics, and relaxations with a learned potential, and not DFT (184 atoms): 136 s on one shared H100.", "relaxations with a learned potential, and not DFT, 2 runs (184 to 189 atoms): 2 to 3 s each on one shared H100.", "rev-vdW-DF2 relaxation of a slab in our DFT code, 9 runs (184 to 189 atoms): 348 to 1,293 s each on 16 vCPUs (AMD EPYC, Intel Xeon).", "rev-vdW-DF2 single point on a slab in our DFT code, with a search for lower electronic states, 7 runs (184 to 189 atoms): 81 to 3,170 s each on 16 vCPUs (AMD EPYC, Intel Xeon).", "a search for a fragment's poses with the learned potential PET-MAD (133 atoms): 544 s on 16 vCPUs (AMD EPYC).", "a search for a fragment's poses among spectators with the learned potential PET-MAD (189 atoms): 4,014 s on 16 vCPUs (Intel Xeon).", "r²SCAN+rVV10 single point on a slab in our DFT code, with a search for lower electronic states, 4 runs (184 to 189 atoms): 310 to 1,056 s each on 16 vCPUs (AMD EPYC, Intel Xeon).", "optB88-vdW single point on a slab in our DFT code, with a search for lower electronic states, 4 runs (184 to 189 atoms): 63 to 100 s each on 16 vCPUs (AMD EPYC).", "RPBE single point on a slab in our DFT code, with a search for lower electronic states, 4 runs (184 to 189 atoms): 61 to 109 s each on 16 vCPUs (AMD EPYC, Intel Xeon).", "rev-vdW-DF2 force constants of an adsorbate by finite differences in our DFT code (189 atoms): 1,228 s on 16 vCPUs (AMD EPYC).", "rev-vdW-DF2 relaxation with a molecule's height held in our DFT code, with the learned potential PET-MAD choosing the steps, 2 runs (189 atoms): 378 to 945 s each on 16 vCPUs (Intel Xeon)."]}